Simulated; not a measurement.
{"formula": "ZrTiO4", "space_group": "P1", "property": "Seebeck coefficient against doping and temperature", "of": {"carriers": "holes"}, "method": {"name": "Boltzmann equation at a constant relaxation time, on r²SCAN's bands with spin–orbit coupling", "program": "The DFT code and BoltzTraP2 26.3.1", "known_error": "In our only tests with gaps over 1 eV in r²SCAN, on three oxides and TiCoSb, whose gaps reach 2.2 eV, it fell short of all 14 measured coefficients, typically by a third. Our checks add no k-points between the lines that a note describes, so a value can occasionally be off by several times what they show, above all where many bands cross near an edge, as in a supercell."}, "notes": ["Each mass is that of one parabolic band with as many holes and the same conductivity or Seebeck coefficient.", "The values without an axis are for grains of all orientations side by side. In so low a symmetry the axes are the conductivity's principal ones, which are found anew at each doping and temperature.", "While one sign of carrier conducts, the coefficient depends on how the relaxation time changes with energy, and not on its length. The second set of values has scattering in proportion to the density of states, which in doped crystals missed measurements by more, nearly always falling short, and sometimes had the wrong sign.", "Doping only moves the Fermi level in the static crystal's bands, which is crude at 10²¹ per cm³. Phonon drag and polarons are left out, and whether the crystal can be so doped or so heated isn't calculated.", "The remaining notes are on the crystal's structure and ground state.", "In a wide-gap oxide of Ti, V, Nb, Ta, Mo or W, the gap in r²SCAN is typically 0 to 15% below the measured edge of absorption, by our tests."], "caution": "Some of these results are doubtful; see the notes after them.", "structure": {"cell": {"a": 4.911, "b": 5.388, "c": 10.003, "alpha": 94.71, "beta": 92.35, "gamma": 91.24}, "sites": [["Zr", "1a", 0, 0, 0], ["Zr", "1a", 0.0195, 0.0175, 0.5007], ["Zr", "1a", 0.4355, 0.5023, 0.0041], ["Zr", "1a", 0.9476, 0.5771, 0.7197], ["Ti", "1a", 0.4733, 0.4774, 0.4781], ["Ti", "1a", 0.4937, 0.1166, 0.7422], ["Ti", "1a", 0.521, 0.0763, 0.2339], ["Ti", "1a", 0.9761, 0.5894, 0.2366], ["O", "1a", 0.1769, 0.6933, 0.8917], ["O", "1a", 0.177, 0.332, 0.1395], ["O", "1a", 0.2146, 0.665, 0.3951], ["O", "1a", 0.2295, 0.8802, 0.6532], ["O", "1a", 0.237, 0.3634, 0.6153], ["O", "1a", 0.2344, 0.1975, 0.8783], ["O", "1a", 0.2722, 0.8297, 0.145], ["O", "1a", 0.3112, 0.1639, 0.3842], ["O", "1a", 0.6568, 0.1758, 0.0735], ["O", "1a", 0.6657, 0.4201, 0.8334], ["O", "1a", 0.7102, 0.411, 0.3192], ["O", "1a", 0.7238, 0.2316, 0.594], ["O", "1a", 0.7392, 0.7099, 0.556], ["O", "1a", 0.7397, 0.9183, 0.8191], ["O", "1a", 0.7855, 0.6845, 0.081], ["O", "1a", 0.7993, 0.9164, 0.3145]], "relaxed_in": "r²SCAN", "starting_structure": "a calculated one from the Alexandria database"}, "values": {"net_doping_per_cm3": [1e+18, 1e+19, 1e+20, 1e+21], "seebeck_coefficient_microvolt_per_K": {"300 K": [645, 447, 253, 87], "600 K": [741, 543, 346, 167], "900 K": [806, 608, 411, 223]}, "seebeck_coefficient_with_scattering_by_density_of_states_microvolt_per_K": {"300 K": [601, 404, 212, 47], "600 K": [682, 484, 287, 99], "900 K": [735, 537, 339, 148]}, "seebeck_coefficient_by_axis_microvolt_per_K": {"best conducting": {"300 K": [642, 444, 251, 86], "600 K": [739, 541, 344, 166], "900 K": [806, 608, 411, 224]}, "second": {"300 K": [651, 453, 258, 85], "600 K": [740, 542, 345, 162], "900 K": [801, 603, 406, 217]}, "third": {"300 K": [643, 445, 248, 96], "600 K": [752, 554, 358, 187], "900 K": [818, 620, 423, 235]}}, "conductivity_over_relaxation_time_1e18_per_ohm_m_s": {"300 K": [0.0079, 0.078, 0.76, 6.1], "600 K": [0.006, 0.059, 0.59, 5.1], "900 K": [0.0046, 0.046, 0.45, 4.2]}, "conductivity_over_relaxation_time_by_axis_1e18_per_ohm_m_s": {"best conducting": {"300 K": [0.013, 0.13, 1.2, 9.9], "600 K": [0.0095, 0.095, 0.93, 8.1], "900 K": [0.0073, 0.073, 0.72, 6.6]}, "second": {"300 K": [0.0079, 0.079, 0.78, 6.4], "600 K": [0.0061, 0.061, 0.6, 5.2], "900 K": [0.0047, 0.047, 0.46, 4.2]}, "third": {"300 K": [0.0029, 0.029, 0.28, 2.0], "600 K": [0.0023, 0.023, 0.22, 2.0], "900 K": [0.0019, 0.018, 0.18, 1.7]}}, "fermi_level_below_the_valence_band_top_eV": {"300 K": [-0.13, -0.07, -0.01, 0.09], "600 K": [-0.33, -0.21, -0.09, 0.06], "900 K": [-0.55, -0.37, -0.19, 0.0]}, "conductivity_mass_in_electron_masses": {"300 K": [3.6, 3.6, 3.7, 4.6], "600 K": [4.7, 4.7, 4.8, 5.5], "900 K": [6.1, 6.1, 6.2, 6.8]}, "seebeck_mass_in_electron_masses": {"300 K": [3.2, 3.2, 3.2, 3.1], "600 K": [3.4, 3.4, 3.4, 3.6], "900 K": [3.8, 3.8, 3.8, 3.9]}, "highest_power_factor_over_relaxation_time_1e10_W_per_m_K2_s": {"300 K": 5.9, "600 K": 14, "900 K": 21}, "doping_at_that_power_factor_per_cm3": {"300 K": 3e+20, "600 K": 1e+21, "900 K": 1e+21}, "seebeck_coefficient_at_that_power_factor_microvolt_per_K": {"300 K": 165, "600 K": 167, "900 K": 223}, "gap_of_these_bands_eV": 3.18}, "ground_state": {"method": "r²SCAN", "program": "dft", "energy_above_hull_meV_per_atom": 21, "magnetic_order": "none"}, "notes_on_the_results": {"notes": ["The bands have a gap of 3.18 eV, against a gap of 3.19 eV without spin–orbit coupling.", "Within 0.3 eV of their top, the valence bands have maxima at the zone-boundary point k = (0, 0, 0.5) (one valley), at a point near k = (−0.18, 0.08, 0.5) (one valley, 0.16 eV lower), at the zone-boundary point k = (0, 0, 0.5) (one valley, 0.24 eV lower) and at Γ (one valley, 0.27 eV lower). Here k is in the reciprocal axes of the conventional cell. Valleys with a barrier of under 15 meV between them count as one. Where two bands cross, the interpolation can make the crossing look like a valley.", "The sums count the calculated bands' states within 1.2 eV of the band edges, with BoltzTraP2's limit on the Fermi function's argument (fd._FD_XMAX) set to 60. For the second set, our script finds the mean squared velocity at each energy in bins of 0.005 meV, on up to eight randomly shifted k-meshes.", "BoltzTraP2 interpolated the bands from 626 k-points that symmetry leaves distinct, and misses further points near the edges by about 1 meV. The crystal's lattice planes lie up to 10.0 Å apart, so each k-point near a band edge was put on a line of 12 across the zone, at right angles to those planes. As a check, the sums were repeated with lines of half as many, and with a Fourier series that is smoother from one line to the next, each time with other random shifts. That changes the given tables of Seebeck coefficients and conductivities by 2% or less, with a coefficient's size taken as at least 86 μV/K and at most 500.", "The highest power factor is sought among the dopings of 10¹⁷ to 10²¹ per cm³ that give the coefficient the carriers' own sign, and leave the Fermi level within 0.5 eV of the gap. At 600 and 900 K it is still rising at one of those limits.", "The remaining notes are on the crystal's structure and ground state.", "Another structure of this formula, one from Alexandria in space group P2/c, lies 17 meV per atom below the crystal."]}, "run_times": {"this_property": ["r²SCAN+SOC single point with band energies, 2 runs (24 atoms, 40 k-points): 89 s (bands at 146 k-points) and 1.9 min (bands at 76 k-points) on 16 vCPUs (Intel Xeon).", "r²SCAN+SOC single point with band energies, 3 runs (24 atoms, 40 k-points): from 2.9 min (bands at 147 k-points) to 4.4 min (bands at 148 k-points) on 16 vCPUs (Intel Xeon), summing to 10 min.", "BoltzTraP2, band interpolation and Boltzmann transport, 3 runs (24 atoms, 48 bands): from 74 s (314 irreducible k-points) to 98 s (626 irreducible k-points) on 4 vCPUs (AMD EPYC), summing to 4.2 min.", "BoltzTraP2, band interpolation and search for valleys (24 atoms, 48 bands, 190 irreducible k-points): 3 s on 4 vCPUs (Intel Xeon).", "Together these used 3.9 vCPU-hours."]}}